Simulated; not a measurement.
{"formula": "Na4LiBr5", "space_group": "C2/m", "property": "effective masses", "method": {"name": "r²SCAN+rVV10 without spin–orbit coupling or phonons, as the bare bands' conductivity masses, averaged over each edge's carriers at 300 K", "program": "The DFT code and BoltzTraP2 26.3.1", "known_error": "In our tests against HSE06 with spin–orbit coupling, r²SCAN's mean masses were 8% off for the electrons of 12 semiconductors and 13% off for the holes of nine, which were mostly too light."}, "notes": ["A carrier's mass is the harmonic mean over directions.", "The distance to the next band is the least at one k-point, among the states within 0.1 eV of the edge.", "The remaining notes are on the crystal's structure and ground state.", "The gap of a halide in r²SCAN+rVV10 is typically 25 to 35% too narrow, by our tests."], "values": {"electron_mass_mₑ": 0.34, "electron_masses_by_direction_mₑ": {"at 19° from c": 0.33, "across that direction": 0.34}, "electron_density_of_states_mass_mₑ": 0.33, "effective_density_of_conduction_states_at_300_K_per_cm3": 4.8e+18, "conduction_bottom_at": "Γ", "distance_to_the_next_conduction_band_eV": 2.02, "hole_mass_mₑ": 2.3, "hole_masses_by_direction_mₑ": {"along b": 2.1, "at 9° from the normal to the ab plane": 2.4, "at 9° from a": 2.5}, "hole_density_of_states_mass_mₑ": 5.5, "effective_density_of_valence_states_at_300_K_per_cm3": 3.3e+20, "valence_top_at": "Γ", "distance_to_the_next_valence_band_eV": 0.0}, "structure": {"cell": {"a": 13.646, "b": 4.102, "c": 10.085, "beta": 119.55}, "sites": [["Na", "4i", 0.1977, 0, 0.8042], ["Na", "4i", 0.3973, 0, 0.5992], ["Li", "2a", 0, 0, 0], ["Br", "2c", 0, 0, 0.5], ["Br", "4i", 0.1962, 0, 0.2904], ["Br", "4i", 0.4068, 0, 0.0941]], "relaxed_in": "r²SCAN+rVV10", "starting_structure": "a calculated one from the Alexandria database"}, "ground_state": {"method": "r²SCAN+rVV10", "program": "dft", "energy_above_hull_meV_per_atom": 8, "magnetic_order": "none"}, "run_times": {"this_property": ["r²SCAN+rVV10 single point with band energies, 5 runs (10 atoms, 48 k-points): from 7 s (bands at 67 k-points) to 14 s (bands at 320 k-points) on 16 vCPUs (Intel Xeon), summing to 52 s.", "BoltzTraP2, band interpolation and Boltzmann transport (10 atoms, 9 bands, 579 irreducible k-points): 6 s on 4 vCPUs (AMD EPYC).", "Together these used 14 vCPU-minutes."]}}